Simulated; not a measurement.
{"subject": "A step of wet etching: the Si–O bond of Si(OH)F₂–OSi(OH)₃, attacked in water by H₃O⁺ (hydrolysis), with 3 further water molecules", "context": "The cluster is a free molecule that stands for one site of SiO₂, with no lattice to hold it. The etchant is met in acid baths. Clusters and etchants are crossed systematically, so this needn't be a workable etch, and one step's rate isn't a film's etch rate.", "cluster_smiles": "O[Si](O)(O)[O:2][Si:1](O)(F)F", "etchant_smiles": "[OH3+:3]", "numbered_atoms": "1 is the centre, 2 leaves it, and 3 or an atom like it attacks. Protons on N, O, S and halogens are free to move, so the names are of the starting forms.", "total_charge": 1, "method": {"search": "A learned potential (OrbMol-v2), with a correction for the solvent that we fitted to DFT, searched at random for the complexes, intermediates and saddles, with protons passing directly or by way of the other molecules. It kept only paths on which the named etchant breaks the named bond, though a water may bind the centre too, and which leave the cluster's other bonds whole. So an attack by another of the molecules, on another bond or on a capping group may be faster. Most of that search ran on a quicker network that we taught to copy the potential, which then refined the lowest. All structures are closed shells, so no path by way of radicals, or of the solid's own electrons and holes, was searched.", "structures_and_vibrations": "B3LYP-D4 in PySCF, in a C-PCM continuum of water with SMD's radii (but at least 2 Å for metals), then converged the lowest candidates, followed each saddle downhill to both its ends by relaxations in short steps, and gave the vibrations, by differences of its forces. Its basis is def2-SVP on H to F, and def2-TZVP on heavier atoms without the main groups' f functions, with diffuse functions on N, chalcogens and halogens. Every structure, vibration and energy here is from DFT or beyond. ", "energies": "Final energies are single points by PySCF, in the def2-TZVPD basis with density fitting, in SMD's continuum of water at 25 °C, with SMD18's radii for Br and I and at least 2 Å for each metal. Elements past Kr have def2's scalar-relativistic core potentials, and there is no other relativity, no spin–orbit coupling and no counterpoise correction. The second continuum is C-PCM, with 1.2 times the van der Waals radii (1.32 Å for H, and at least 2.4 Å for metals) and no surface tensions. The values in a vacuum are on the same structures. There most ions with two or more negative charges don't bind their last electrons, which only the basis holds in. CCSD(T) is a composite estimate of its basis limit in a vacuum, with ωB97M-V's solvation energy added: Hartree–Fock in quadruple zeta, MP2's correlation extrapolated from triple and quadruple zeta (both by PySCF), and Psi4's DLPNO-CCSD(T) less its local MP2 in triple zeta, with its normal cut-offs, but for a tight one on pairs and looser ones on triples. The bases are jun-cc-pV(n+d)Z for H, B to F and Al to Cl, cc-pwCVnZ for the d block, and aug-cc-pwCVnZ less its highest diffuse shell for the heavier p block, with core potentials from Cu on. The d block's outer cores and the heavier p block's d shells are correlated, and other cores are frozen. On 14 small reactions of ours, the local approximation was 0.014 eV (0.6% of their mean size) from canonical CCSD(T) on average, and at most 0.04 eV (3%), and bound every complex a little too weakly. ωB97M-V was repeated in def2-QZVPPD, as a check of the basis. Psi4 repeated ωB97M-V as a second code, with PCMSolver's IEF-PCM on the same spheres, in the median of five tilings. It began from PySCF's orbitals in a small basis, and took from PySCF SMD's surface tensions and any core potentials' integrals.", "charges_and_bond_orders": "Charges, Wiberg's bond orders (both in intrinsic atomic orbitals) and frontier levels are ωB97M-V's in SMD. Atoms are numbered by their lines in that point's own structure, and angles are in degrees.", "free_energies": "A free energy adds to each method's energy the zero-point and thermal terms of a rigid rotor and harmonic oscillator, with Grimme's free-rotor entropy for soft modes, at 1 mol/L. Each state is the lowest arrangement that was found for it, with no symmetry number or entropy of conformers, so values are for one bond. Changes of conformer and of hydrogen bonds, the moves of protons away from an intermediate's centre or within the reactants' and products' complexes, and a metal's uptake of water are all taken to be fast.", "barriers_and_rates": "The barrier is the largest rise in free energy along the path, from the separate reactants, their complex, or any intermediate that is reached before that rise's top. B3LYP-D4, with estimated thermal terms, judges which minima off the path are so reached. But where such a minimum seemed deep enough to raise the barrier, and its way in lay within about 30 kJ/mol of that top, ωB97M-V at 25 °C settles it for all methods. Every method's barrier is along the path that is lowest by ωB97M-V, which needn't be its own lowest. Rates are Eyring's, with no tunnelling or recrossing. The continuum is that of pure water at 25 °C at every temperature, which is a rough stand-in for a hot or concentrated bath, and its own entropy is counted in the energy. Bringing molecules together costs a gas's entropy here, so a barrier from the separate reactants probably grows too fast with temperature, by roughly 15 kJ/mol in 100 K, and these rates give no reliable activation energy."}, "known_errors": "These calculations missed their check against measurements, in every method. On 31 measured rates of molecules in water, ωB97M-V's barriers are 13 kJ/mol (17%) off on average, which is over a hundredfold in rate. It orders 49 of 53 clearly different pairs of molecules' rates rightly, but its differences are about as far off as the measured ones are large. Against 19 etch rates of Si, Ge and their compounds, each taken as one site's barrier, it's 27 kJ/mol (30%) off, and orders only 16 of 21 clear pairs rightly, so it doesn't predict selectivities. Its 22 activation energies are 30 kJ/mol (51%) too low on average. No molecule tested an oxidation, fluoride's attack on Si, or any bond of Si or Ge but Si–O, and nothing tested HfO₂, ZrO₂, a low-k film or any III–V compound but AlN. For Si–O bonds, ωB97M-V's barriers are 13 kJ/mol (19%) too high on average for four methylsiloxanes with H₃O⁺ and OH⁻, but 30 (30%) too low against six etch rates of silica. H₃O⁺ has to stay beside the bond, and one of its own few waters attacks, so its barrier is probably higher than in a bath. Water's own path also runs in such a bath, so a barrier above water's doesn't mean that this etchant slows the step. In our own tests, three new searches in place of the one, with an earlier and less thorough way of following them up, moved 102 barriers by 4 kJ/mol (6%) on average, 13 of them by over 10, and by at most 26. Converging and vibrating the structures again in a triple-zeta basis on every atom moved 21 smaller cases' barriers by 1.2 kJ/mol (1.4%) on average, and by at most 4. The forces leave out the grid's response. Adding it, on a finer grid, moved 34 structures' free energies by 0.3 kJ/mol on average (0.4% of a typical barrier), and by at most 3.", "separate_reactants": {"about": "The zero of every level is the cluster alone at 1 mol/L, and the etchant together with its waters at 1 mol/L, each in the continuum.", "cluster": {"centre": "Si6", "centre's_charge": 2.1, "centre's_neighbours": [{"atoms": "Si6–O5", "group": "O(Si), which leaves", "length_ang": 1.592, "bond_order": 0.76, "charge": -1.03, "hydrogen_bonds_accepted": 0}, {"atoms": "Si6–O7", "group": "OH", "length_ang": 1.607, "bond_order": 0.8, "charge": -0.91, "hydrogen_bonds_accepted": 0, "angle_from_the_leaving_atom": 111}, {"atoms": "Si6–F8", "group": "F", "length_ang": 1.597, "bond_order": 0.64, "charge": -0.58, "hydrogen_bonds_accepted": 0, "angle_from_the_leaving_atom": 110}, {"atoms": "Si6–F9", "group": "F", "length_ang": 1.595, "bond_order": 0.65, "charge": -0.57, "hydrogen_bonds_accepted": 0, "angle_from_the_leaving_atom": 109}], "highest_filled_eV": -11.676, "lowest_empty_eV": 0.455}, "etchant_with_its_waters": {"molecules": "H₃O⁺ + 3 H₂O", "highest_filled_eV": -12.24, "imaginary_modes_counted_as_real_per_cm": ["30i"]}}, "mechanism": "associative: the centre takes a new group, and the bond breaks afterwards", "lowest_path_found": [{"point": "the reactants' complex", "molecules": "Si₂H₄O₅F₂ + H₃O⁺ + 3 H₂O", "energy_without_thermal_terms_by_ωB97M-V_kJ_per_mol": -50.8, "centre": "Si6", "centre's_charge": 2.08, "centre's_neighbours": [{"atoms": "Si6–O5", "group": "O(Si), which leaves", "length_ang": 1.595, "bond_order": 0.75, "charge": -1.02, "hydrogen_bonds_accepted": 0}, {"atoms": "Si6–O7", "group": "OH", "length_ang": 1.596, "bond_order": 0.84, "charge": -0.93, "hydrogen_bonds_accepted": 0, "angle_from_the_leaving_atom": 116}, {"atoms": "Si6–F8", "group": "F", "length_ang": 1.606, "bond_order": 0.62, "charge": -0.57, "hydrogen_bonds_accepted": 1, "angle_from_the_leaving_atom": 107}, {"atoms": "Si6–F9", "group": "F", "length_ang": 1.594, "bond_order": 0.65, "charge": -0.57, "hydrogen_bonds_accepted": 0, "angle_from_the_leaving_atom": 110}]}, {"point": "saddle 1", "what": "Between the two ends of its descents, Si6–O13 forms.", "unstable_mode_per_cm": "65i", "that_mode_mostly_changes": ["Si6–O13"], "free_energy_at_25_C_kJ_per_mol": {"ωB97M-V": 54.5, "PBE0-D3(BJ)": 52.6, "r²SCAN-D4": 49.6, "LC-ωPBE-D3(BJ)": 59.5, "ωB97M-V in C-PCM": 55.1}, "energy_without_thermal_terms_by_ωB97M-V_kJ_per_mol": -25.1, "centre": "Si6", "centre's_charge": 2.06, "centre's_neighbours": [{"atoms": "Si6–O5", "group": "O(Si), which leaves", "length_ang": 1.599, "bond_order": 0.74, "charge": -1.01, "hydrogen_bonds_accepted": 0}, {"atoms": "Si6–O7", "group": "OH", "length_ang": 1.632, "bond_order": 0.74, "charge": -0.87, "hydrogen_bonds_accepted": 1, "angle_from_the_leaving_atom": 116}, {"atoms": "Si6–F8", "group": "F", "length_ang": 1.615, "bond_order": 0.62, "charge": -0.59, "hydrogen_bonds_accepted": 0, "angle_from_the_leaving_atom": 105}, {"atoms": "Si6–F9", "group": "F", "length_ang": 1.591, "bond_order": 0.65, "charge": -0.57, "hydrogen_bonds_accepted": 0, "angle_from_the_leaving_atom": 114}, {"atoms": "Si6–O13", "group": "OH₂", "length_ang": 2.574, "bond_order": 0.12, "charge": -0.77, "hydrogen_bonds_accepted": 0, "angle_from_the_leaving_atom": 78}]}, {"point": "intermediate 1", "what": "an adduct", "molecules": "Si₂H₆O₆F₂ + H₃O⁺ + 2 H₂O", "free_energy_at_25_C_kJ_per_mol": {"ωB97M-V": 47.8, "PBE0-D3(BJ)": 44.7, "r²SCAN-D4": 41.8, "LC-ωPBE-D3(BJ)": 49.2, "ωB97M-V in C-PCM": 53.1}, "energy_without_thermal_terms_by_ωB97M-V_kJ_per_mol": -39.7, "centre": "Si6", "centre's_charge": 2.01, "centre's_neighbours": [{"atoms": "Si6–O5", "group": "O(Si), which leaves", "length_ang": 1.633, "bond_order": 0.69, "charge": -1.02, "hydrogen_bonds_accepted": 0}, {"atoms": "Si6–O7", "group": "OH", "length_ang": 1.665, "bond_order": 0.69, "charge": -0.87, "hydrogen_bonds_accepted": 1, "angle_from_the_leaving_atom": 120}, {"atoms": "Si6–F8", "group": "F", "length_ang": 1.665, "bond_order": 0.56, "charge": -0.62, "hydrogen_bonds_accepted": 0, "angle_from_the_leaving_atom": 96}, {"atoms": "Si6–F9", "group": "F", "length_ang": 1.618, "bond_order": 0.62, "charge": -0.58, "hydrogen_bonds_accepted": 0, "angle_from_the_leaving_atom": 120}, {"atoms": "Si6–O13", "group": "OH₂", "length_ang": 1.935, "bond_order": 0.37, "charge": -0.69, "hydrogen_bonds_accepted": 0, "angle_from_the_leaving_atom": 85}]}, {"point": "saddle 2", "what": "Between the two ends of its descents, H15 moves from O11 to O5.", "unstable_mode_per_cm": "217i", "that_mode_mostly_changes": ["O11–H15", "O5–H15"], "free_energy_at_25_C_kJ_per_mol": {"ωB97M-V": 74.2, "PBE0-D3(BJ)": 73.3, "r²SCAN-D4": 65.1, "LC-ωPBE-D3(BJ)": 72.6, "ωB97M-V in C-PCM": 82.7}, "energy_without_thermal_terms_by_ωB97M-V_kJ_per_mol": 9.0, "centre": "Si6", "centre's_charge": 2.01, "centre's_neighbours": [{"atoms": "Si6–O5", "group": "OH(Si), which leaves", "length_ang": 1.83, "bond_order": 0.44, "charge": -0.9, "hydrogen_bonds_accepted": 0}, {"atoms": "Si6–O7", "group": "OH₂", "length_ang": 1.713, "bond_order": 0.58, "charge": -0.73, "hydrogen_bonds_accepted": 0, "angle_from_the_leaving_atom": 87}, {"atoms": "Si6–F8", "group": "F", "length_ang": 1.665, "bond_order": 0.55, "charge": -0.62, "hydrogen_bonds_accepted": 0, "angle_from_the_leaving_atom": 176}, {"atoms": "Si6–F9", "group": "F", "length_ang": 1.621, "bond_order": 0.61, "charge": -0.59, "hydrogen_bonds_accepted": 0, "angle_from_the_leaving_atom": 88}, {"atoms": "Si6–O12", "group": "OH", "length_ang": 1.645, "bond_order": 0.74, "charge": -0.89, "hydrogen_bonds_accepted": 0, "angle_from_the_leaving_atom": 88}], "other_changing_bonds": [{"atoms": "O5–H15", "length_ang": 1.137, "bond_order": 0.48}, {"atoms": "O11–H15", "length_ang": 1.295, "bond_order": 0.34}]}, {"point": "intermediate 2", "what": "an adduct", "molecules": "Si₂H₇O₆F₂⁺ + 3 H₂O", "free_energy_at_25_C_kJ_per_mol": {"ωB97M-V": 71.5, "PBE0-D3(BJ)": 71.2, "r²SCAN-D4": 63.7, "LC-ωPBE-D3(BJ)": 69.8, "ωB97M-V in C-PCM": 77.3}, "energy_without_thermal_terms_by_ωB97M-V_kJ_per_mol": 5.3, "centre": "Si6", "centre's_charge": 2.01, "centre's_neighbours": [{"atoms": "Si6–O5", "group": "OH(Si), which leaves", "length_ang": 1.842, "bond_order": 0.43, "charge": -0.88, "hydrogen_bonds_accepted": 0}, {"atoms": "Si6–O7", "group": "OH₂", "length_ang": 1.707, "bond_order": 0.58, "charge": -0.73, "hydrogen_bonds_accepted": 0, "angle_from_the_leaving_atom": 87}, {"atoms": "Si6–F8", "group": "F", "length_ang": 1.66, "bond_order": 0.56, "charge": -0.62, "hydrogen_bonds_accepted": 0, "angle_from_the_leaving_atom": 177}, {"atoms": "Si6–F9", "group": "F", "length_ang": 1.619, "bond_order": 0.62, "charge": -0.59, "hydrogen_bonds_accepted": 0, "angle_from_the_leaving_atom": 88}, {"atoms": "Si6–O12", "group": "OH", "length_ang": 1.646, "bond_order": 0.73, "charge": -0.89, "hydrogen_bonds_accepted": 0, "angle_from_the_leaving_atom": 86}]}, {"point": "saddle 3", "what": "Between the two ends of its descents, H24 moves from O12 to O13.", "unstable_mode_per_cm": "430i", "that_mode_mostly_changes": ["O13–H24", "O12–H24"], "free_energy_at_25_C_kJ_per_mol": {"ωB97M-V": 69.9, "PBE0-D3(BJ)": 70.1, "r²SCAN-D4": 62.4, "LC-ωPBE-D3(BJ)": 68.9, "ωB97M-V in C-PCM": 78.6}, "energy_without_thermal_terms_by_ωB97M-V_kJ_per_mol": 6.5, "note": "By ωB97M-V, with the thermal terms, it lies under a neighbouring minimum, and so is no barrier from that side.", "centre": "Si6", "centre's_charge": 2.01, "centre's_neighbours": [{"atoms": "Si6–O5", "group": "OH(Si), which leaves", "length_ang": 1.903, "bond_order": 0.38, "charge": -0.85, "hydrogen_bonds_accepted": 0}, {"atoms": "Si6–O7", "group": "OH", "length_ang": 1.642, "bond_order": 0.74, "charge": -0.89, "hydrogen_bonds_accepted": 0, "angle_from_the_leaving_atom": 85}, {"atoms": "Si6–F8", "group": "F", "length_ang": 1.66, "bond_order": 0.56, "charge": -0.62, "hydrogen_bonds_accepted": 0, "angle_from_the_leaving_atom": 179}, {"atoms": "Si6–F9", "group": "F", "length_ang": 1.619, "bond_order": 0.61, "charge": -0.59, "hydrogen_bonds_accepted": 0, "angle_from_the_leaving_atom": 86}, {"atoms": "Si6–O12", "group": "OH₂", "length_ang": 1.682, "bond_order": 0.63, "charge": -0.78, "hydrogen_bonds_accepted": 0, "angle_from_the_leaving_atom": 87}], "other_changing_bonds": [{"atoms": "O12–H24", "length_ang": 1.174, "bond_order": 0.44}, {"atoms": "O13–H24", "length_ang": 1.241, "bond_order": 0.38}]}, {"point": "intermediate 3", "what": "an adduct", "molecules": "Si₂H₆O₆F₂ + H₃O⁺ + 2 H₂O", "free_energy_at_25_C_kJ_per_mol": {"ωB97M-V": 62.1, "PBE0-D3(BJ)": 59.3, "r²SCAN-D4": 53.6, "LC-ωPBE-D3(BJ)": 62.5, "ωB97M-V in C-PCM": 66.6}, "energy_without_thermal_terms_by_ωB97M-V_kJ_per_mol": -13.4, "centre": "Si6", "centre's_charge": 1.99, "centre's_neighbours": [{"atoms": "Si6–O5", "group": "OH(Si), which leaves", "length_ang": 1.887, "bond_order": 0.39, "charge": -0.88, "hydrogen_bonds_accepted": 0}, {"atoms": "Si6–O7", "group": "OH", "length_ang": 1.652, "bond_order": 0.72, "charge": -0.89, "hydrogen_bonds_accepted": 1, "angle_from_the_leaving_atom": 87}, {"atoms": "Si6–F8", "group": "F", "length_ang": 1.624, "bond_order": 0.61, "charge": -0.59, "hydrogen_bonds_accepted": 0, "angle_from_the_leaving_atom": 86}, {"atoms": "Si6–F9", "group": "F", "length_ang": 1.675, "bond_order": 0.55, "charge": -0.63, "hydrogen_bonds_accepted": 0, "angle_from_the_leaving_atom": 178}, {"atoms": "Si6–O10", "group": "OH", "length_ang": 1.672, "bond_order": 0.68, "charge": -0.85, "hydrogen_bonds_accepted": 1, "angle_from_the_leaving_atom": 86}], "imaginary_modes_counted_as_real_per_cm": ["10i"]}, {"point": "saddle 4", "what": "Between the two ends of its descents, Si6–O5 breaks.", "unstable_mode_per_cm": "133i", "that_mode_mostly_changes": ["O5–Si6"], "free_energy_at_25_C_kJ_per_mol": {"ωB97M-V": 69.2, "PBE0-D3(BJ)": 69.7, "r²SCAN-D4": 64.8, "LC-ωPBE-D3(BJ)": 73.7, "ωB97M-V in C-PCM": 74.9}, "energy_without_thermal_terms_by_ωB97M-V_kJ_per_mol": -8.7, "centre": "Si6", "centre's_charge": 2.02, "centre's_neighbours": [{"atoms": "Si6–O5", "group": "OH(Si), which leaves", "length_ang": 2.212, "bond_order": 0.23, "charge": -0.89, "hydrogen_bonds_accepted": 0}, {"atoms": "Si6–O7", "group": "OH", "length_ang": 1.651, "bond_order": 0.7, "charge": -0.86, "hydrogen_bonds_accepted": 1, "angle_from_the_leaving_atom": 81}, {"atoms": "Si6–F8", "group": "F", "length_ang": 1.612, "bond_order": 0.61, "charge": -0.57, "hydrogen_bonds_accepted": 0, "angle_from_the_leaving_atom": 81}, {"atoms": "Si6–F9", "group": "F", "length_ang": 1.631, "bond_order": 0.59, "charge": -0.61, "hydrogen_bonds_accepted": 0, "angle_from_the_leaving_atom": 179}, {"atoms": "Si6–O10", "group": "OH", "length_ang": 1.624, "bond_order": 0.79, "charge": -0.9, "hydrogen_bonds_accepted": 0, "angle_from_the_leaving_atom": 84}]}, {"point": "the products' complex", "molecules": "SiH₄O₄ + SiH₂O₂F₂ + H₃O⁺ + 2 H₂O", "energy_without_thermal_terms_by_ωB97M-V_kJ_per_mol": -28.9, "centre": "Si6", "centre's_charge": 2.07, "centre's_neighbours": [{"atoms": "Si6–O5", "group": "OH(Si), which leaves", "length_ang": 3.548, "bond_order": 0, "charge": -0.9, "hydrogen_bonds_accepted": 1}, {"atoms": "Si6–O7", "group": "OH", "length_ang": 1.619, "bond_order": 0.76, "charge": -0.9, "hydrogen_bonds_accepted": 1}, {"atoms": "Si6–F8", "group": "F", "length_ang": 1.597, "bond_order": 0.64, "charge": -0.58, "hydrogen_bonds_accepted": 0}, {"atoms": "Si6–F9", "group": "F", "length_ang": 1.595, "bond_order": 0.65, "charge": -0.57, "hydrogen_bonds_accepted": 0}, {"atoms": "Si6–O11", "group": "OH", "length_ang": 1.604, "bond_order": 0.82, "charge": -0.92, "hydrogen_bonds_accepted": 0}]}], "barrier": {"range_over_the_methods_kJ_per_mol": 17.6, "that_range_as_percent_of_ωB97M-V's_barrier": 24, "by_ωB97M-V_it_runs": "from the separate reactants to saddle 2", "its_parts_by_ωB97M-V_kJ_per_mol": {"energy_in_a_vacuum": 23.0, "the_continuum": -14.0, "zero_point_energy": 4.7, "thermal_enthalpy": -5.5, "minus_T_times_entropy": 66.0}, "the_same_rise_by_the_structures'_B3LYP-D4_kJ_per_mol": 75.2, "the_same_rise_in_repeats_kJ_per_mol": {"ωB97M-V/def2-QZVPPD": 79.9, "ωB97M-V by Psi4": 74.4}}, "rates": [{"celsius": 25, "barrier_by_ωB97M-V_kJ_per_mol": 74.2, "log10_of_the_rate_per_second_with_1_mol_per_L_of_etchant": {"ωB97M-V": -0.2, "PBE0-D3(BJ)": 0.0, "r²SCAN-D4": 1.4, "LC-ωPBE-D3(BJ)": -0.1, "ωB97M-V in C-PCM": -1.7}, "log10_of_the_dilute_rate_constant_from_the_separate_reactants_by_ωB97M-V_L_per_mol_s": -0.2}, {"celsius": 80, "barrier_by_ωB97M-V_kJ_per_mol": 86.0, "log10_of_the_rate_per_second_with_1_mol_per_L_of_etchant": {"ωB97M-V": 0.1, "PBE0-D3(BJ)": 0.3, "r²SCAN-D4": 1.5, "LC-ωPBE-D3(BJ)": 0.1, "ωB97M-V in C-PCM": -1.1}}, {"celsius": 160, "barrier_by_ωB97M-V_kJ_per_mol": 103.1, "log10_of_the_rate_per_second_with_1_mol_per_L_of_etchant": {"ωB97M-V": 0.5, "PBE0-D3(BJ)": 0.6, "r²SCAN-D4": 1.5, "LC-ωPBE-D3(BJ)": 0.4, "ωB97M-V in C-PCM": -0.5}}], "another_path": {"mechanism": "associative: the centre takes a new group, and the bond breaks afterwards", "points": ["the reactants' complex", "saddle 1", "intermediate 1", {"point": "saddle 5", "what": "Between the two ends of its descents, H20 moves from O10 to O5 and H24 moves from O12 to O13.", "unstable_mode_per_cm": "511i", "that_mode_mostly_changes": ["O5–H20", "O10–H20"], "free_energy_at_25_C_kJ_per_mol": {"ωB97M-V": 83.3, "PBE0-D3(BJ)": 81.7, "r²SCAN-D4": 73.2, "LC-ωPBE-D3(BJ)": 82.3, "ωB97M-V in C-PCM": 107.1}, "energy_without_thermal_terms_by_ωB97M-V_kJ_per_mol": 9.0, "centre": "Si6", "centre's_charge": 1.99, "centre's_neighbours": [{"atoms": "Si6–O5", "group": "O(Si), which leaves", "length_ang": 1.809, "bond_order": 0.46, "charge": -0.94, "hydrogen_bonds_accepted": 1}, {"atoms": "Si6–O7", "group": "OH", "length_ang": 1.655, "bond_order": 0.73, "charge": -0.9, "hydrogen_bonds_accepted": 0, "angle_from_the_leaving_atom": 89}, {"atoms": "Si6–F8", "group": "F", "length_ang": 1.688, "bond_order": 0.54, "charge": -0.64, "hydrogen_bonds_accepted": 0, "angle_from_the_leaving_atom": 177}, {"atoms": "Si6–F9", "group": "F", "length_ang": 1.631, "bond_order": 0.6, "charge": -0.6, "hydrogen_bonds_accepted": 0, "angle_from_the_leaving_atom": 89}, {"atoms": "Si6–O12", "group": "OH", "length_ang": 1.696, "bond_order": 0.63, "charge": -0.81, "hydrogen_bonds_accepted": 1, "angle_from_the_leaving_atom": 87}], "other_changing_bonds": [{"atoms": "O5–H20", "length_ang": 1.258, "bond_order": 0.36}, {"atoms": "O10–H20", "length_ang": 1.168, "bond_order": 0.46}, {"atoms": "O12–H24", "length_ang": 1.361, "bond_order": 0.28}, {"atoms": "O13–H24", "length_ang": 1.093, "bond_order": 0.54}]}, "intermediate 3", "saddle 4", "the products' complex"], "barrier_at_25_C_kJ_per_mol": {"ωB97M-V": 83.3, "PBE0-D3(BJ)": 81.7, "r²SCAN-D4": 73.2, "LC-ωPBE-D3(BJ)": 82.3, "ωB97M-V in C-PCM": 107.1}}, "net_reaction": {"about": "That bond's reaction with the neutral reagent, between separate molecules in the continuum with no explicit water, each at 1 mol/L but for water, which is pure. Against eight measured equilibria, ωB97M-V's net reactions are 28 kJ/mol (109%) too favourable for the four in which HF replaces a borate's OH, and 6 (47%) off on average for the rest.", "smiles": "O + O[Si](O)(O)O[Si](O)(F)F >> O[Si](O)(F)F + O[Si](O)(O)O", "free_energy_at_25_C_kJ_per_mol": {"ωB97M-V": -2.6, "PBE0-D3(BJ)": -2.1, "r²SCAN-D4": -2.9, "LC-ωPBE-D3(BJ)": -0.9, "CCSD(T)": -0.2, "ωB97M-V in C-PCM": -1.6}}, "other_saddles_or_held_points": {"about": "These are the structures' own B3LYP-D4 energies, with no thermal terms, above the reactants' complex. None is on the paths above.", "list": [{"between": ["the products' complex", "an adduct"], "is_a_saddle": true, "energy_kJ_per_mol": 61.2, "changing_bonds_ang": ["O–Si 1.93", "O–H 1.17", "O–H 1.25"]}, {"between": ["the products' complex", "intermediate 2"], "is_a_saddle": true, "energy_kJ_per_mol": 82.1, "changing_bonds_ang": ["O–Si 1.93", "O–H 1.14", "O–H 1.28"]}, {"between": ["the products' complex", "intermediate 1"], "is_a_saddle": true, "energy_kJ_per_mol": 89.5, "changing_bonds_ang": ["O–Si 1.88", "O–H 1.24", "O–H 1.03", "O–H 1.20", "O–H 1.52", "O–H 1.42", "O–H 1.07"]}]}, "starts_in_the_search": 10582, "series": ["Si–OSi(OH)₃, with OH or F on the centre, in which what changes is the number of F groups on the centre", "M(OH)F₂–OM(OH)₃, in which what changes is the element M", "Si(OH)F₂–OSi(OH)₃ with each etchant"], "structures_ang": {"the separate cluster": ["O -1.873 1.685 -0.777", "Si -0.954 0.345 -0.823", "O -0.607 0.201 -2.406", "O -1.655 -0.974 -0.166", "O 0.406 0.544 0.062", "Si 1.476 0.082 1.145", "O 1.828 -1.475 0.961", "F 0.938 0.383 2.619", "F 2.775 0.997 1.005", "H -2.226 1.993 0.071", "H -0.064 -0.541 -2.711", "H -2.493 -1.302 -0.526", "H 2.450 -1.937 1.546"], "the reactants' complex": ["O 2.694 0.425 -0.341", "Si 1.656 1.129 0.673", "O 1.041 0.089 1.798", "O 2.490 2.354 1.338", "O 0.309 1.671 -0.065", "Si -0.820 1.875 -1.172", "O -1.044 0.659 -2.182", "F -2.179 2.240 -0.397", "F -0.511 3.179 -2.036", "O -3.203 0.221 1.476", "O 2.016 -1.975 -1.395", "O -1.146 -1.278 1.285", "O -0.673 -1.769 -1.206", "H 2.474 -0.456 -0.740", "H 1.646 -0.372 2.401", "H 2.047 2.956 1.956", "H -0.945 -0.287 -1.869", "H -0.329 -0.757 1.556", "H -3.383 0.487 2.393", "H -3.057 1.052 0.991", "H 2.328 -2.088 -2.309", "H 2.406 -2.717 -0.902", "H -1.012 -1.520 0.301", "H -1.968 -0.659 1.368", "H 0.301 -1.944 -1.304", "H -1.137 -2.516 -1.615"], "saddle 1": ["O -0.226 2.460 -0.404", "Si -0.994 1.255 -1.195", "O -2.150 0.658 -0.206", "O -1.559 1.872 -2.586", "O -0.012 -0.011 -1.458", "Si 1.417 -0.712 -1.609", "O 2.174 -1.086 -0.213", "F 2.376 0.410 -2.267", "F 1.469 -1.833 -2.737", "O 0.873 -0.605 2.089", "O -1.445 -1.440 1.401", "O 0.806 1.921 2.119", "O -0.039 -2.637 -0.716", "H 0.326 3.091 -0.893", "H -2.903 1.213 0.049", "H -1.980 1.297 -3.244", "H 3.098 -0.800 -0.115", "H -0.078 -0.944 1.902", "H 1.408 -0.837 1.280", "H 0.833 0.437 2.131", "H -2.096 -1.760 2.044", "H -1.863 -0.699 0.903", "H 0.421 2.203 1.257", "H 0.215 2.277 2.801", "H -0.568 -2.353 0.058", "H 0.497 -3.377 -0.392"], "intermediate 1": ["O -0.073 2.360 -0.453", "Si -0.994 1.230 -1.200", "O -2.142 0.769 -0.124", "O -1.594 1.915 -2.548", "O -0.187 -0.129 -1.523", "Si 1.208 -0.977 -1.508", "O 2.134 -1.032 -0.126", "F 2.136 0.190 -2.250", "F 1.498 -2.058 -2.677", "O 0.878 -0.597 2.165", "O -1.390 -1.477 1.237", "O 0.749 1.919 2.153", "O 0.156 -2.397 -0.720", "H 0.568 2.881 -0.962", "H -2.777 1.419 0.216", "H -2.068 1.373 -3.198", "H 2.922 -0.465 -0.144", "H -0.046 -0.951 1.948", "H 1.434 -0.812 1.354", "H 0.807 0.449 2.199", "H -2.046 -2.013 1.710", "H -1.859 -0.700 0.850", "H 0.439 2.165 1.250", "H 0.089 2.279 2.767", "H -0.467 -2.140 0.023", "H 0.627 -3.201 -0.440"], "saddle 2": ["O -1.951 2.606 0.244", "Si -1.265 1.779 -0.976", "O -0.740 2.837 -2.091", "O -2.333 0.670 -1.504", "O 0.118 1.040 -0.397", "Si 1.093 -0.347 -1.086", "O 0.570 -1.268 0.261", "F 1.971 -1.661 -1.613", "F 2.431 0.536 -0.840", "O -0.738 -0.440 2.311", "O 0.791 1.773 1.817", "O 0.200 -0.206 -2.460", "O 1.198 -3.629 0.777", "H -2.431 2.131 0.939", "H 0.487 1.422 0.609", "H -1.980 0.026 -2.142", "H 0.001 -0.926 1.041", "H -1.377 3.380 -2.581", "H -1.679 -0.245 2.166", "H -0.712 -1.083 3.039", "H 1.745 1.685 1.983", "H 0.348 1.062 2.337", "H 0.384 -0.846 -3.164", "H 0.865 -2.266 0.430", "H 2.160 -3.772 0.775", "H 0.846 -4.258 0.126"], "intermediate 2": ["O -1.879 2.768 0.093", "Si -1.264 1.733 -0.993", "O -0.892 2.663 -2.270", "O -2.348 0.549 -1.256", "O 0.137 1.076 -0.324", "Si 1.174 -0.274 -1.029", "O 0.639 -1.249 0.267", "F 2.074 -1.543 -1.607", "F 2.483 0.623 -0.708", "O -0.787 -0.540 2.264", "O 0.756 1.727 1.969", "O 0.293 -0.062 -2.403", "O 1.269 -3.628 0.665", "H -2.339 2.434 0.878", "H 0.425 1.435 0.657", "H -2.101 -0.171 -1.858", "H 0.030 -0.949 1.041", "H -0.370 2.258 -2.980", "H -1.728 -0.406 2.058", "H -0.767 -1.207 2.970", "H 0.202 1.063 2.435", "H 0.427 2.599 2.243", "H 0.464 -0.664 -3.144", "H 0.937 -2.255 0.393", "H 2.231 -3.766 0.673", "H 0.933 -4.216 -0.033"], "saddle 3": ["O -1.848 1.766 0.833", "Si -1.700 1.360 -0.733", "O -2.904 0.434 -1.305", "O -1.571 2.711 -1.619", "O -0.372 0.349 -0.949", "Si 1.424 0.641 -0.392", "O 1.002 2.228 -0.377", "F 2.992 0.872 0.102", "F 1.857 -0.089 -1.771", "O -0.901 -2.075 -1.613", "O 2.798 -1.080 2.670", "O 1.091 -0.401 0.886", "O -0.718 -1.980 1.118", "H -1.926 1.072 1.506", "H -3.829 0.703 -1.200", "H -0.778 3.250 -1.464", "H 1.672 2.852 -0.059", "H -1.709 -2.201 -2.137", "H -0.199 -2.559 -2.079", "H -0.572 -0.591 -1.303", "H 2.992 -0.366 3.298", "H 3.663 -1.336 2.309", "H 1.820 -0.628 1.570", "H 0.183 -1.133 1.015", "H -1.515 -1.580 1.507", "H -0.951 -2.217 0.186"], "intermediate 3": ["O -1.347 -2.768 -1.023", "Si -0.686 -1.760 0.060", "O 0.224 -2.586 1.117", "O -1.766 -0.878 0.927", "O 0.228 -0.592 -0.693", "Si -0.077 0.494 -2.206", "O -1.377 -0.475 -2.523", "F 1.406 0.050 -2.695", "F -0.299 1.472 -3.548", "O -0.159 1.776 -1.135", "O 1.242 1.370 2.658", "O -0.952 1.608 1.301", "O 2.277 0.124 0.446", "H -1.628 -2.306 -1.838", "H 0.831 -3.275 0.807", "H -2.446 -1.307 1.471", "H -1.896 -0.243 -3.308", "H -0.626 1.751 0.340", "H 2.011 0.549 1.300", "H -0.293 2.646 -1.545", "H 1.652 2.203 2.945", "H 1.158 0.828 3.461", "H -1.369 0.694 1.293", "H -0.120 1.548 1.887", "H 1.156 -0.307 -0.178", "H 2.858 -0.618 0.679"], "saddle 4": ["O -1.240 -2.820 -1.235", "Si -0.644 -1.855 -0.073", "O 0.190 -2.766 0.982", "O -1.798 -1.051 0.783", "O 0.271 -0.648 -0.712", "Si -0.172 0.713 -2.399", "O -0.154 1.823 -1.178", "F -1.511 -0.184 -2.446", "F -0.538 1.707 -3.639", "O 1.183 0.082 -3.033", "O 0.796 1.480 2.794", "O -1.218 1.478 1.188", "O 2.189 0.282 0.691", "H -1.670 -2.418 -2.006", "H 0.826 -3.424 0.660", "H -2.492 -1.528 1.265", "H -0.230 2.752 -1.457", "H -0.808 1.672 0.283", "H 1.799 0.689 1.497", "H 1.626 -0.620 -2.533", "H 1.082 2.359 3.093", "H 0.669 0.956 3.603", "H -1.540 0.523 1.134", "H -0.454 1.503 1.870", "H 1.053 -0.294 -0.143", "H 2.788 -0.410 1.013"], "the products' complex": ["O -2.421 -0.367 -0.620", "Si -1.477 0.947 -0.885", "O -2.304 2.215 -1.476", "O -0.272 0.432 -1.879", "O -0.749 1.499 0.461", "Si 2.750 1.153 -0.017", "O 2.032 -0.122 -0.709", "F 3.392 0.610 1.341", "F 4.003 1.648 -0.870", "O 0.852 -1.978 0.846", "O 1.794 2.420 0.223", "O -1.179 -2.819 -0.365", "O -0.154 -0.193 2.471", "H -3.272 -0.274 -0.162", "H -2.770 2.146 -2.323", "H -0.458 0.098 -2.770", "H 1.227 0.046 -1.277", "H 1.374 -1.395 0.228", "H -0.987 -3.187 -1.243", "H 0.473 -1.348 1.544", "H -0.605 0.890 1.234", "H 0.828 2.245 0.358", "H -1.714 -2.006 -0.526", "H 0.030 -2.358 0.308", "H 0.496 0.194 3.081", "H -0.890 -0.495 3.029"], "saddle 5": ["O -0.676 2.593 -1.309", "Si -1.014 1.302 -0.364", "O -1.605 1.727 1.098", "O -2.107 0.375 -1.123", "O 0.342 0.395 -0.072", "Si 1.836 0.836 0.847", "O 1.471 2.431 0.602", "F 3.222 1.186 1.746", "F 2.713 0.017 -0.257", "O 0.178 -1.941 -0.696", "O -1.314 -1.692 -2.809", "O 1.224 -0.095 2.126", "O -0.548 -1.789 2.044", "H 0.083 3.115 -0.997", "H -2.218 2.474 1.166", "H -1.860 -0.253 -1.837", "H 2.069 3.068 1.019", "H -0.356 -1.991 -1.555", "H 1.048 -2.349 -0.855", "H 0.299 -0.811 -0.425", "H -1.991 -2.359 -3.009", "H -0.853 -1.524 -3.647", "H 1.795 -0.180 2.906", "H 0.218 -1.012 2.096", "H -1.425 -1.384 2.181", "H -0.530 -2.141 1.124"]}, "run_times": ["search by a learned potential (OrbMol-v2) plus a model of solvation (26 atoms): 517 s on 32 vCPUs (AMD EPYC).", "convergence of saddles, with the descents to their ends, by B3LYP-D4 in C-PCM water, in PySCF, 14 runs (26 atoms): 271 to 3,968 s each on 8 vCPUs (AMD EPYC, Intel Xeon).", "relaxation of the lowest candidates by B3LYP-D4 in C-PCM water, in PySCF, 6 runs (26 atoms): 57 to 507 s each on 8 vCPUs (AMD EPYC, Intel Xeon).", "vibrations by B3LYP-D4 in C-PCM water, in PySCF, 12 runs (13 to 26 atoms): 144 to 1,142 s each on 16 vCPUs (AMD EPYC, Intel Xeon).", "def2-TZVPD single points in PySCF, in four functionals in SMD water, and in ωB97M-V also in C-PCM and a vacuum, 13 runs (26 atoms): 409 to 732 s each on 8 vCPUs (AMD EPYC, Intel Xeon).", "search by a learned potential (OrbMol-v2) plus a model of solvation, 3 runs (13 atoms): 116 to 310 s each on 16 vCPUs (AMD EPYC, Intel Xeon).", "relaxation of the lowest candidates by B3LYP-D4 in C-PCM water, in PySCF, 5 runs (3 to 13 atoms): 17 to 459 s each on 4 vCPUs (AMD EPYC).", "vibrations by B3LYP-D4 in C-PCM water, in PySCF, 4 runs (3 to 13 atoms): 7 to 149 s each on 4 vCPUs (AMD EPYC, Intel Xeon).", "search by a learned potential (OrbMol-v2) plus a model of solvation, 3 runs (3 to 9 atoms): 10 to 208 s each on 4 vCPUs (AMD EPYC).", "ωB97M-V/def2-QZVPPD single point in SMD water, in PySCF, 10 runs (26 atoms): 233 to 407 s each on 16 vCPUs (AMD EPYC, Intel Xeon).", "def2-TZVPD single points in PySCF, in four functionals in SMD water, and in ωB97M-V also in C-PCM and a vacuum, 5 runs (3 to 13 atoms): 18 to 222 s each on 4 vCPUs (AMD EPYC, Intel Xeon).", "ωB97M-V/def2-QZVPPD single point in SMD water, in PySCF, 2 runs (13 atoms): 79 to 178 s each on 4 vCPUs (AMD EPYC, Intel Xeon)."]}